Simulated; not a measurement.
{"formula": "RbPb2Br5", "space_group": "I4/mcm", "property": "relaxed structure and ground state", "method": {"name": "optB86b-vdW", "program": "VASP 6.6.1", "in_general": "The crystal is relaxed with density functional theory in VASP, a plane-wave PAW code, using optB86b-vdW, a nonlocal van der Waals functional, with spin. DFT starts from a learned potential's guess (PET-MAD or PET-OMat) where that lies near the starting structure, and from the starting structure too where the guess goes far. A few collinear magnetic orders are tried wherever a moment survives, and the relaxation keeps the starting symmetry unless such an order lowers it. All this is at 0 K, for perfectly ordered crystals, without zero-point energy, spin–orbit coupling or a Hubbard U. VASP gives the energies, forces and stresses, and our own optimiser moves the atoms and the cell, with the stress corrected for the finite cutoff.", "caveats": ["Spin–orbit coupling, which is left out, may narrow this gap. In our tests on 186 insulators with lead, pooled over methods from PBE and r²SCAN to hybrids and G₀W₀, it took 0.3 eV off the gap in the median, and up to 1.4."]}, "structure": {"cell": {"a": 8.423, "c": 14.364}, "sites": [["Rb", "4a", 0, 0, 0.25], ["Pb", "8h", 0.1623, 0.6623, 0], ["Br", "4c", 0, 0, 0], ["Br", "16l", 0.1534, 0.6534, 0.3624]], "relaxed_in": "optB86b-vdW", "starting_structure": "a measured one from the Crystallography Open Database", "before_relaxation": {"space_group": "I4/mcm", "cell": {"a": 8.41, "c": 14.5}, "sites": [["Rb", "4a", 0, 0, 0.25], ["Pb", "8h", 0.158, 0.658, 0], ["Br", "4c", 0, 0, 0], ["Br", "16l", 0.163, 0.663, 0.365]]}}, "values": {"volume_Å3_per_atom": 31.85, "density_g_per_cm3": 5.86, "formation_energy_eV_per_atom": -1.186, "band_gap_eV": 2.94, "least_direct_gap_eV": 3.07, "magnetic_order": "none"}, "measured": ["Measured at an unlisted temperature: a = 8.410 Å and c = 14.500 Å (Journal of the Chemical Society, page 119, 1937; COD 1010211). Cells that old were often given in kX units, and so may be 0.2% too short. The relaxed volume is 0.6% smaller. In the measured cell, the relaxed fractional coordinates put every atom within 0.12 Å of its measured place."], "notes_on_the_results": {"notes": ["Relaxed RbPb₂Br₅: space group I4/mcm, 16 atoms in the primitive cell, 31.85 Å³ per atom, 5.86 g/cm³", "Neighbours: Rb has 10 Br (8 at 3.58 and 2 at 3.59 Å). Pb has 8 Br (2 at 2.95, 2 at 3.16 and 4 at 3.31 Å). Br1 has 4 Pb at 3.16 Å and 2 Rb at 3.59 Å. Br2 has 3 Pb (1 at 2.95 and 2 at 3.31 Å) and 2 Rb at 3.58 Å. The shortest Pb–Pb distance is 3.87 Å.", "Formation energy: −1.186 eV per atom, from bcc Rb (space group Im-3m), fcc Pb (space group Fm-3m) and solid Br₂ (space group Cmce).", "Magnetism: no moments survive from a start with parallel spins.", "Band gap (optB86b-vdW): 2.94 eV, indirect, from a point near k = (0.56, 0, 0.03) to the zone-boundary point k = (0, 0, 1). The least direct gap is 3.07 eV, at the zone-boundary point k = (0, 0, 1). Spin–orbit coupling, which is left out, may narrow this gap. In our tests on 186 insulators with lead, pooled over methods from PBE and r²SCAN to hybrids and G₀W₀, it took 0.3 eV off the gap in the median, and up to 1.4. Here k is in the reciprocal axes of the conventional cell."]}, "run_times": {"this_calculation": ["VASP, optB86b-vdW single point, 2 runs (16 atoms): 83 s (16 k-points, spin-polarised, light settings) and 1.7 min (75 k-points) on 32 vCPUs (AMD EPYC).", "The learned potential PET-OMat, finite-difference Hessian to precondition DFT's relaxation (16 atoms): 8 s on 4 vCPUs (Intel Xeon).", "VASP, optB86b-vdW relaxation (16 atoms, 16 k-points, 5 steps): 4.4 min on 32 vCPUs (Intel Xeon).", "VASP, optB86b-vdW single point with band energies (16 atoms, 16 k-points, bands at 91 k-points): 5.3 min on 32 vCPUs (Intel Xeon).", "Together these used 6.8 vCPU-hours."]}}